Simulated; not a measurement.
{"formula": "BaMgTe2O7", "space_group": "Ama2", "property": "point defect", "of": {"defect": "Cl on O's site", "site": ["O", "8c", 0.0061, 0.3444, 0.8089]}, "method": {"name": "HSE06 supercell at one k-point, with the atoms held where r²SCAN left them after a search in PBEsol, and corrected for its size", "program": "VASP 6.6.1, with our DFT code for the band gap and the permittivities, and pydefect 0.10.1 for the correction"}, "notes": ["VASP then ran HSE06 on three of the defect's structures and on the perfect cell, with the atoms held. Those are the states that were stable in r²SCAN or might become so, and the hybrid hasn't tested any other charge. The valence-band top is the perfect cell's highest level, moved by r²SCAN's step from its k-point to the true top, and the gap of 3.8 eV is HSE06's by our DFT code. These values leave out spin–orbit coupling, which hardly changes the ground state's gap.", "Only the nearest neighbours are listed, so longer bonds may be left out.", "The remaining notes are on the crystal's structure and ground state.", "The gap in r²SCAN is typically 20 to 30% too narrow, by our tests."], "caution": "Some of these results are doubtful; see the notes after them.", "structure": {"cell": {"a": 5.579, "b": 15.279, "c": 7.324}, "sites": [["Ba", "4b", 0.25, 0.2088, 0], ["Mg", "4b", 0.25, 0.1175, 0.4856], ["Te", "4b", 0.25, 0.4221, 0.7383], ["Te", "4b", 0.25, 0.4263, 0.2553], ["O", "4a", 0, 0, 0.125], ["O", "4b", 0.25, 0.364, 0.4975], ["O", "4b", 0.25, 0.4857, 0.9641], ["O", "8c", 0.0057, 0.1439, 0.6879], ["O", "8c", 0.0061, 0.3444, 0.8089]], "relaxed_in": "r²SCAN", "starting_structure": "a measured one from the Crystallography Open Database"}, "values": {"host_band_gap_eV": 3.81, "stable_charges": [1, -1], "transition_levels": [{"charges": "+1/-1", "above_valence_band_eV": 2.59, "below_conduction_band_eV": 1.23}]}, "ground_state": {"method": "r²SCAN", "program": "our DFT code", "energy_above_hull_meV_per_atom": 0, "magnetic_order": "none"}, "notes_on_the_results": {"notes": ["Charges from +1 to −1 were calculated, in a supercell of 88 atoms whose images lie 10.1 Å apart. There, at one mean-value k-point, away from Γ, VASP relaxed 13 defect structures with PBEsol, and then, with r²SCAN, the best at each charge that the defect held. A relaxation stops, often at its first step in the second functional, once it is predicted to gain under 4 meV more in the first or 8 meV in the second, and that gain is counted. One that runs out of steps may have up to 50 meV left. The size correction (after Kumagai and Oba) uses a static permittivity of 9.1 to 18.9 by axis. Of three sites it is on the one that is lowest at a charge of +1, by 0.38 and 0.54 eV in PBEsol. Its other charges were started only there, and on another site its levels may differ. Of the five sites that O has, only three were calculated.", "As the Fermi level rises through the gap, the defect's charge goes from +1 to −1. (+1/−1) lies 2.59 eV above the valence-band top and 1.23 eV below the conduction-band bottom. It takes more than one electron at once (negative U), and there the charge 0 lies 0.31 eV higher.", "Counting from the valence-band top, the study from r²SCAN's energies, in the same gap, has (+1/−1) at 2.68 eV.", "At a charge of +1, it has 1 Mg at 2.38 Å, 1 Te at 2.48 Å and 2 O at 2.83 to 2.88 Å, where O had 1 Te at 1.88 Å, 1 Mg at 2.01 Å and 2 O at 2.67 to 2.86 Å, and lies 0.4 Å off the site. At a charge of −1, it has 1 Mg at 2.34 Å, 1 O at 2.74 Å, 1 Te at 2.75 Å and 1 Ba at 2.84 Å, where O had 1 Te at 1.88 Å, 1 Mg at 2.01 Å, 1 Ba at 2.85 Å and 1 O at 2.86 Å, and lies 0.8 Å off the site.", "HSE06 often makes so wide a gap too narrow, by a few tenths of an eV or, in the widest, by over 2 eV, so levels may lie further from one edge or both than is given, and one just inside the true gap may be missed."], "on_the_method": {"known_error": "Twenty donors' levels were 0.13 eV from measured ones on average, but the eight deeper than 0.1 eV were 0.3 off and the worst 1.2."}}, "run_times": {"this_property": ["Our DFT code, r²SCAN single point (22 atoms, 36 k-points): 17 s on 4 vCPUs (AMD EPYC).", "Our DFT code, HSE06 single point with band energies (22 atoms, 36 k-points, bands at 1 k-point): 2.0 min on 16 vCPUs (AMD EPYC).", "Our DFT code, r²SCAN single point with band energies (22 atoms, 64 k-points, bands at 4 k-points): 23 s on 4 vCPUs (AMD EPYC).", "Our DFT code, r²SCAN DFPT Γ-point phonons, permittivity and Born charges with their ground state (22 atoms, 48 k-points, further k-points of its own for the field's response): 2.4 min on 16 vCPUs (AMD EPYC).", "pydefect, finite-size charge corrections, 14 runs: 2 to 4 s each on 4 vCPUs (AMD EPYC), summing to 37 s.", "Its runs, timed or not, include those on the perfect crystal, and the semilocal search for the defect's structures."]}}